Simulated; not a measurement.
{"film": "amorphous In–Ga–Zn oxide (In:Ga:Zn = 1:3:2)", "defect": "one added H", "method": "Plane-wave PAW DFT in VASP 6.6.1, with the potentials In_d, Ga_d_GW, Zn, O and H, at 450 eV, in a periodic amorphous cell of about 72 metal atoms, made self-consistent at the one k-point (¼, ¼, ¼). Each run begins with a rough one in PBEsol, which in a charged cell gives a BRMIX warning, as it starts from neutral atoms. Every run is a single point at a structure that r²SCAN relaxed in our DFT code, in a cell that a learned potential had quenched. A defect's structure is a minimum from a search about one site. It needn't be the lowest there, nor its charge the stable one. The cell has one defect for about 100 O, and a uniform background cancels any charge. Its O are matched to the perfect film's by the least movement, which also names any vacant site, and a distance from the defect is from the nearest of that site and its H. The O K edge is the absorption of X-rays by one O's 1s electron, in the dipole approximation, as the mean of three polarisations. The cell is made self-consistent, without spin, with a whole 1s electron or half of one taken from that O and from the cell, in the meta-GGA r²SCAN or LAK. With that density held, the empty levels are found at four special k-points. A line's energy is its level, plus the cost in total energy of the whole hole in the same functional, plus one constant for each method, which puts crystalline ZnO's highest peak at 537.6 eV, the median of seven published spectra, which span 1.1 eV. Lines are Gaussians, 1 eV wide at half height, and there are no vibrations or excitations of a second electron. Everything is for 528 to 548 eV. The edge is where the cross-section first reaches 0.25 Mb, the mean energy is weighted by it, and a peak is a maximum that stands out by 3% of the highest. An initial-state shift is the depth of r²SCAN's 1s level with no hole, less the mean in the perfect cell. For that, the levels of the half of the atoms that lie furthest from the defect are aligned with the perfect cell's. The O is the hydroxyl's, or at a vacancy the one within 4 Å whose level the vacancy changes most, up or down. It's compared with the O at the same site of the perfect film. A film's spectrum would be the mean over all its O. The initial-state shifts aren't corrected for the charged defect's periodic images or background. In, Ga and Zn count as bonded to O within 2.65, 2.35 and 2.5 Å, and to H within 2.45, 2.2 and 2.25, and H to O within 1.3.", "film's_making": "The film is modelled by 8 cubic, periodic and stoichiometric cells of 168 atoms, with no surface and no hydrogen of their own. A learned potential cooled each from a melt, at 10 K/ps from 1,900 to 700 K, at no pressure. r²SCAN relaxed the cells to zero pressure, though a cube keeps a shear stress of about 1 GPa, and aged them: it put a vacancy (neutral, and +2) or a proton at each O, or a hydride beside each metal atom, relaxed, undid that and relaxed again, and kept any form that was over 0.04 eV lower with no O–O or metal–metal bond. A wider search can still find lower ones. A sputtered or ALD film isn't made so, and its structure may differ.", "known_errors": "At three sites in r²SCAN with a whole hole, a 3×3×3 mesh in place of the four k-points changed the cross-section by 1% on average, and moved the edge and peaks by at most 0.1 eV, though a faint peak can come or go. No larger cell was tried, and no second code has repeated a spectrum.", "lab_check": "Six measured peaks of crystalline β-Ga₂O₃, In₂O₃ and Mg(OH)₂ were compared with our nearest ones. On the scale that we had fixed beforehand, from the highest peaks of ZnO and MgO, r²SCAN's with a whole hole were 1.0 eV off on average, or 30% of the peaks' spacing, which misses our bar of 15%. That matched different peaks of MgO, so after seeing the spectra we set the scale here on ZnO alone. On it the miss is 0.5 eV (15%) with a whole hole in either functional, which is no fresh test. Half a hole does as well on the oxides, but gives no separate first peak in the hydroxide. The heights weren't checked, and we found no measured spectrum of a film like these or of a defect.", "series": "O K edges: added H atoms in amorphous In–Ga–Zn oxide (In:Ga:Zn = 1:3:2)", "cell": {"name": "cell 2, site 142", "atoms_with_no_defect": "In12 Ga36 Zn24 O96", "side_Å": 12.81, "film's_density_g/cm³": 5.48}, "charge": "+1", "hydrogen_is": "a hydroxyl", "atoms_within_4_Å_of_the_defect_or_described_below,_by_their_numbers_in_this_cell,_xyz_in_Å": "H 168: 0.00 0.00 0.00; O 89: -0.58 -0.33 -0.75; O 156: 0.71 0.50 1.27; Zn 65: -0.35 -2.31 -0.76; In 11: -2.24 1.09 -0.13; Ga 12: 1.36 -1.12 1.78; Zn 62: 0.07 0.46 -2.54; O 93: 1.45 -2.25 0.30; In 7: 2.09 1.76 0.10; O 72: 1.41 1.71 -1.86; Ga 22: -0.10 1.76 2.39; O 142: -1.82 1.22 2.02; O 136: -1.12 2.80 -0.47; O 117: 3.14 -0.09 0.46; Ga 33: 3.01 -1.59 -0.71; O 126: -1.65 1.37 -2.76; O 90: 0.24 -1.64 3.20; O 144: 1.06 3.03 1.67; O 141: -2.09 -2.47 1.68; O 128: -3.54 -0.47 -0.89; O 82: -1.73 -2.53 -2.07; O 162: 3.17 -0.54 -2.26", "O": "atom 89", "is": "a hydroxyl's O", "neighbours_(and_how_many_O_each_metal_has)": "Zn at 2.00 Å (4 O), Zn at 2.06 Å (4 O), In at 2.26 Å (5 O); H at 1.000 Å", "from_the_defect_Å": 1.0, "in_the_perfect_film": "Zn at 1.88 Å (4 O), Zn at 1.95 Å (4 O), In at 2.12 Å (5 O)", "moved_from_there_Å": 0.07, "initial-state_shift_in_r²SCAN_eV": 0.78, "of_which_the_change_from_the_perfect_film_eV": 1.4, "absorption_in_the_perfect_film": {"cross-section_in_Mb_at_every_0.5_eV_from_528_eV": {"r²SCAN, whole hole": "0.00 0.00 0.00 0.00 0.02 0.07 0.22 0.50 0.75 0.80 0.75 0.69 0.62 0.58 0.62 0.60 0.58 0.56 0.52 0.61 0.74 0.71 0.63 0.55 0.58 0.70 0.68 0.56 0.50 0.50 0.47 0.40 0.35 0.38 0.45 0.45 0.39 0.35 0.32 0.31 0.33", "r²SCAN, half a hole": "0.00 0.00 0.00 0.01 0.05 0.14 0.30 0.51 0.66 0.74 0.81 0.78 0.68 0.72 0.75 0.69 0.64 0.57 0.60 0.75 0.85 0.81 0.70 0.65 0.74 0.82 0.77 0.70 0.68 0.65 0.56 0.45 0.44 0.51 0.55 0.52 0.47 0.41 0.38 0.38 0.38", "LAK, whole hole": "0.00 0.00 0.00 0.00 0.02 0.09 0.27 0.58 0.79 0.78 0.70 0.64 0.59 0.57 0.60 0.58 0.56 0.53 0.50 0.61 0.72 0.68 0.60 0.53 0.57 0.68 0.65 0.53 0.49 0.49 0.45 0.38 0.35 0.39 0.45 0.44 0.39 0.34 0.31 0.31 0.33"}, "peaks_in_eV_(and_Mb)": {"r²SCAN, whole hole": "532.4 (0.80), 535.1 (0.62), 538.1 (0.75), 540.7 (0.71), 545.2 (0.46)", "r²SCAN, half a hole": "533.1 (0.82), 534.8 (0.76), 538.1 (0.85), 540.5 (0.82), 544.9 (0.55)", "LAK, whole hole": "532.2 (0.81), 535.0 (0.60), 538.1 (0.72), 540.6 (0.69), 545.1 (0.46)"}, "edge_eV": {"r²SCAN, whole hole": 531.06, "r²SCAN, half a hole": 530.88, "LAK, whole hole": 530.95}, "mean_energy_eV": {"r²SCAN, whole hole": 538.56, "r²SCAN, half a hole": 538.76, "LAK, whole hole": 538.49}}, "absorption_with_the_defect": {"cross-section_in_Mb_at_every_0.5_eV_from_528_eV": {"r²SCAN, whole hole": "0.00 0.00 0.00 0.00 0.00 0.00 0.00 0.00 0.01 0.05 0.18 0.45 0.68 0.69 0.64 0.69 0.75 0.77 0.80 0.77 0.70 0.64 0.71 0.98 1.27 1.41 1.27 0.98 0.77 0.68 0.62 0.51 0.41 0.38 0.36 0.34 0.34 0.35 0.37 0.36 0.31", "r²SCAN, half a hole": "0.00 0.00 0.00 0.00 0.00 0.00 0.00 0.01 0.03 0.10 0.23 0.43 0.60 0.63 0.65 0.68 0.69 0.76 0.77 0.69 0.61 0.55 0.61 0.73 0.84 0.99 1.23 1.47 1.43 1.24 1.10 0.88 0.69 0.58 0.52 0.49 0.47 0.48 0.49 0.43 0.36", "LAK, whole hole": "0.00 0.00 0.00 0.00 0.00 0.00 0.00 0.00 0.01 0.05 0.17 0.45 0.69 0.70 0.65 0.68 0.74 0.76 0.78 0.76 0.69 0.64 0.69 0.94 1.23 1.39 1.25 0.96 0.74 0.65 0.61 0.52 0.42 0.38 0.36 0.34 0.34 0.34 0.37 0.37 0.32"}, "peaks_in_eV_(and_Mb)": {"r²SCAN, whole hole": "534.2 (0.71), 537.1 (0.80), 540.5 (1.41)", "r²SCAN, half a hole": "536.8 (0.79), 541.7 (1.49)", "LAK, whole hole": "534.2 (0.72), 537.0 (0.78), 540.5 (1.39)"}, "edge_eV": {"r²SCAN, whole hole": 533.15, "r²SCAN, half a hole": 533.06, "LAK, whole hole": 533.17}, "mean_energy_eV": {"r²SCAN, whole hole": 539.79, "r²SCAN, half a hole": 540.44, "LAK, whole hole": 539.8}}, "change_from_the_perfect_film_eV": {"edge": {"r²SCAN, whole hole": 2.09, "r²SCAN, half a hole": 2.17, "LAK, whole hole": 2.21}, "mean energy": {"r²SCAN, whole hole": 1.24, "r²SCAN, half a hole": 1.68, "LAK, whole hole": 1.31}}, "run_times": ["r²SCAN ground state, with core levels and field gradients, in VASP, 2 runs (168 to 169 atoms): 660 to 825 s each on 16 vCPUs (AMD EPYC).", "r²SCAN single point with a core hole, and its absorption at that density, in VASP, 2 runs (168 to 169 atoms): 1,656 to 2,336 s each on 16 vCPUs (Intel Xeon).", "r²SCAN single point with half a core hole, and its absorption at that density, in VASP, 2 runs (168 to 169 atoms): 1,576 to 3,512 s each on 16 vCPUs (Intel Xeon).", "LAK single point with a core hole, and its absorption at that density, in VASP, 2 runs (168 to 169 atoms): 1,933 to 2,016 s each on 16 vCPUs (AMD EPYC).", "LAK ground state, with core levels and field gradients, in VASP, 2 runs (168 to 169 atoms): 594 to 626 s each on 16 vCPUs (Intel Xeon)."]}